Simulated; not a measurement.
{"formula": "RbMo3S3", "space_group": "P6_3/m", "property": "electric field gradients and quadrupole couplings", "method": {"name": "r²SCAN", "program": "dft", "known_error": "These runs use's own PAW data, which differ from the ground state's."}, "notes": ["The gradients are for atoms at rest. Vzz is the tensor's principal value of largest size. A coupling is the size of eQVzz/h, for the isotope's tabulated quadrupole moment Q (Stone, IAEA, INDC(NDS)-0833, 2021)."], "caution": "Some of these results are doubtful; see the notes after them.", "structure": {"cell": {"a": 9.101, "c": 4.423}, "sites": [["Rb", "2c", "1/3", "2/3", 0.25], ["Mo", "6h", 0.0286, 0.1797, 0.25], ["S", "6h", 0.341, 0.2848, 0.25]], "relaxed_in": "r²SCAN", "starting_structure": "a calculated one from the Materials Project"}, "values": {"sites": {"Rb": {"Vzz_1e21_V_per_m2": 2.42, "asymmetry": 0.0, "Vzz_axis": "along c", "isotope": "87Rb", "quadrupole_coupling_size_MHz": 7.8, "highest_NQR_line_MHz": 3.9}, "Mo": {"Vzz_1e21_V_per_m2": 6.93, "asymmetry": 0.73, "isotope": "95Mo", "quadrupole_coupling_size_MHz": 3.69, "highest_NQR_line_MHz": 1.02}, "S": {"Vzz_1e21_V_per_m2": -2.88, "asymmetry": 0.1, "isotope": "33S", "quadrupole_coupling_size_MHz": 4.83, "highest_NQR_line_MHz": 2.42}}}, "ground_state": {"method": "r²SCAN", "program": "dft", "energy_above_hull_meV_per_atom": 0, "magnetic_order": "none"}, "notes_on_the_results": {"notes": ["At Mo and S, a coarser mesh of k-points may change the gradient by up to a quarter, or by 0.04 × 10²¹ V/m² where it is small.", "The remaining notes are on the crystal's structure and ground state.", "The ground state's bands, in r²SCAN, touch or overlap only slightly, and that functional can close a real gap."]}, "run_times": {"this_property": ["r²SCAN single point with electric field gradients (14 atoms, 735 k-points): 76 s on 4 vCPUs (Intel Xeon).", "r²SCAN single point with electric field gradients on a coarser k-mesh as a check (14 atoms, 396 k-points): 28 s on 4 vCPUs (Intel Xeon).", "Together these used 6.9 vCPU-minutes."]}}